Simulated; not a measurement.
{"layers_of": "Ir", "formula": "Ir", "series": "Only the coverage changes.", "face": "Ir(211)", "about": "Part of a network of reactions for the thermal atomic layer deposition of Ir on itself. The slab was cut from the crystal at rev-vdW-DF2's lattice (a = 3.859 Å), and is 8.5 Å thick, with its lowest 50% of atoms held. It has (111) terraces three atoms wide, between (100) steps. In rev-vdW-DF2's tests of this slab with Cl, CO and an adatom, a finer k-mesh than the energies' moved an energy of adsorption by up to 0.008 eV (0.4%), a wider cell (where the site was the same) by 0.009 eV (0.5%), and more held layers by 0.02 eV (1.2%), where the percentages are of those energies' mean size.", "method": "Plane-wave PAW DFT in our DFT code. rev-vdW-DF2 made the structures and vibrations, from starts that learned potentials proposed, and r²SCAN+rVV10, optB88-vdW and RPBE are single points on those structures. optB88-vdW is close kin to rev-vdW-DF2, so their agreement shows little. RPBE has no dispersion, so it binds large fragments too weakly, to the slab and to each other. A star marks what is adsorbed. Energies are electronic, with no zero-point energy unless they say so. PET-MAD ran with D3 dispersion. The slab is Ir72, with its lowest 36 atoms held, in a cell of 1.09 nm² by 25 Å, with a dipole correction. Its k-mesh is 2×2 shifted for structures and 3×3 shifted for energies, which are extrapolated from a Gaussian smearing of 0.2 eV. Each energy had a search for lower electronic states. rev-vdW-DF2's also tested for a magnet, and the other methods have spin only where it found one. Each layer is the lowest that was found with every copy whole and touching the slab, and with no atom of the slab over about 1.8 Å from its site. It has to repeat with the cell, so an order that doesn't fit is missed. Copies may not come within bonding distance, of about 1.25 single bonds, except by metal, Si or B atoms, or as bare P. Nothing here tests a layer against breaking up, or against a compound of the film.", "known_errors": ["Against 9 binding energies of H, O and small molecules on Ru, Rh and Ir, derived from measurements, the mean absolute error was 0.33 eV (29% of the mean size) in rev-vdW-DF2, 0.49 (43%) in r²SCAN+rVV10, 0.33 (29%) in optB88-vdW and 0.29 (25%) in RPBE. In rev-vdW-DF2, all of them were too strong. RPBE's error is mostly that of NH₃ and two alkanes, which it binds too weakly or not at all. In rev-vdW-DF2, 7 differences between them of over 0.2 eV (0.61 on average) were 25% off, and 100% had the right sign. So rev-vdW-DF2 missed our pass mark (0.2 eV and 25%, with differences under 50% off and 85% right in sign). Trends between faces are barely tested. No measured case had a halogen, a precursor or a large ligand, or was on Mo or a compound.", "Against the 7 densest layers seen in vacuum on Ru and Rh, the mean absolute error was 0.10 of a layer (17% of the mean size) in rev-vdW-DF2, 0.14 (23%) in r²SCAN+rVV10, 0.10 (17%) in optB88-vdW and 0.08 (14%) in RPBE. Ours end where one more molecule binds by under 30 kT, partly at assumed temperatures, and Cl's and Br's were 56% and 31% too dense in rev-vdW-DF2, though slow sticking may limit the measured ones. Against 2 measured falls of binding with coverage on Ru, the mean absolute error was 0.18 eV (41% of the mean size) in rev-vdW-DF2, 0.15 (34%) in r²SCAN+rVV10, 0.18 (40%) in optB88-vdW and 0.07 (16%) in RPBE. So rev-vdW-DF2 met our pass mark (20% in the layers, and 0.2 eV and 50% in the falls). No measured case was of a large ligand, or on Mo or a compound.", "For 42 random fragments and faces, a search twice as long from another seed differed by 0.010 eV a copy on average over 216 counts (4% of their mean change with coverage), and 0.24 at worst, where no atom of the slab had moved by over 0.8 Å. Where one had, it was 0.037 eV a copy on average over 69 counts (11% of their mean change with coverage), and 0.23 at worst.", "In 54 random cases with no spin in the narrower cells, VASP's r²SCAN+rVV10 gave the changes in a copy's mean energy with coverage within 0.011 eV of this program's on average (2.4% of their mean size), and 0.05 eV at worst."], "search": "At each count the learned potential PET-MAD began 64 to 80 relaxations, of ordered and random arrangements and of changes to the lowest. Another learned potential also ranked the lowest, with short anneals. DFT relaxed up to 4 of each count, and a lower one may exist.", "reaction": "Ir(solid) → Ir*", "how_to_read": "A further copy's energy is the mean for those added since the row before. Structures have z from the clean slab's highest atom. Only the last listed copy vibrates, with everything else still, and it needn't be a typical one.", "clean_face_in_rev-vdW-DF2": {"sides_Å": [[10.57, 0.0], [-2.11, 10.35]], "repeats_of_its_smallest_cell": 6, "work_function_eV": 5.53, "highest_atoms_Å": "Ir 5.99 0.87 -2.24; Ir 5.99 9.50 -2.24; Ir 3.88 2.59 -2.25; Ir 8.11 7.77 -2.24; Ir -0.35 6.05 -2.25; Ir 1.77 4.32 -2.24; Ir 0.00 8.63 -1.35; Ir 2.11 6.90 -1.35; Ir 0.00 0.00 -1.35; Ir 4.23 5.18 -1.35; Ir 6.34 3.45 -1.35; Ir 8.45 1.72 -1.35; Ir 2.45 9.48 -0.72; Ir 4.57 7.75 -0.72; Ir 2.45 0.85 -0.72; Ir 6.68 6.03 -0.72; Ir 8.79 4.30 -0.72; Ir 0.34 2.57 -0.72; Ir 4.87 1.65 0.00; Ir 6.98 -0.08 0.00; Ir 2.76 3.38 0.00; Ir 6.98 8.55 0.00; Ir -1.47 6.83 0.00; Ir 0.64 5.10 0.00"}, "layers": [{"copies": 1, "per_nm²": 0.9, "each_further_copy_eV": {"rev-vdW-DF2": 0.52, "r²SCAN+rVV10": 0.51, "optB88-vdW": 0.49, "RPBE": 0.47, "range": "0.05 eV, 10% of their mean size (0.03 eV without RPBE)", "signs": "agree"}, "in_rev-vdW-DF2": {"copies_by_their_bonds": {"Ir to 5 Ir": 1}, "bonds_to_the_slab_Å": {"Ir–Ir": "2.54 to 2.73"}, "mean_bader_charge_e": -0.06, "work_function_eV": 5.41, "largest_move_of_a_slab_atom_Å": 0.1, "the_last_copy's_wavenumbers_cm-1": "106 107 151", "structure_Å": "Ir 7.29 2.45 0.73"}}, {"copies": 4, "per_nm²": 3.7, "each_further_copy_eV": {"rev-vdW-DF2": 0.05, "r²SCAN+rVV10": 0.06, "optB88-vdW": 0.05, "RPBE": 0.04, "range": "0.02 eV, of values near zero (0.01 eV without RPBE)", "signs": "agree"}, "mean_of_all_copies_eV": {"rev-vdW-DF2": 0.16, "r²SCAN+rVV10": 0.17, "optB88-vdW": 0.16, "RPBE": 0.15}, "in_rev-vdW-DF2": {"copies_by_their_bonds": {"Ir to 5 Ir": 4}, "bonds_to_the_slab_Å": {"Ir–Ir": "2.58 to 2.72"}, "to_the_nearest_other_copy_Å": "2.68", "contacts_of_bonding_length_between_copies": {"Ir–Ir": 3}, "mean_bader_charge_e": -0.08, "work_function_eV": 5.44, "largest_move_of_a_slab_atom_Å": 0.14, "the_last_copy's_wavenumbers_cm-1": "96 118 149", "structure_Å": "Ir 7.35 2.49 0.79; Ir 9.42 0.79 0.79; Ir 5.27 4.17 0.78; Ir -1.19 9.45 0.78"}}, {"copies": 6, "per_nm²": 5.5, "each_further_copy_eV": {"rev-vdW-DF2": -0.24, "r²SCAN+rVV10": -0.24, "optB88-vdW": -0.23, "RPBE": -0.22, "range": "0.02 eV, 9% of their mean size (0.01 eV without RPBE)", "signs": "agree"}, "mean_of_all_copies_eV": {"rev-vdW-DF2": 0.03, "r²SCAN+rVV10": 0.03, "optB88-vdW": 0.03, "RPBE": 0.03}, "in_rev-vdW-DF2": {"copies_by_their_bonds": {"Ir to 5 Ir": 6}, "bonds_to_the_slab_Å": {"Ir–Ir": "2.62 to 2.71"}, "to_the_nearest_other_copy_Å": "2.73", "contacts_of_bonding_length_between_copies": {"Ir–Ir": 6}, "mean_bader_charge_e": -0.09, "work_function_eV": 5.53, "largest_move_of_a_slab_atom_Å": 0.14, "the_last_copy's_wavenumbers_cm-1": "110 120 144", "structure_Å": "Ir -1.12 9.41 0.79; Ir 0.99 7.69 0.79; Ir 9.45 0.78 0.79; Ir 7.33 2.51 0.79; Ir 5.22 4.24 0.79; Ir 3.11 5.96 0.79"}}, {"copies": 10, "per_nm²": 9.1, "each_further_copy_eV": {"rev-vdW-DF2": 0.18, "r²SCAN+rVV10": 0.19, "optB88-vdW": 0.17, "RPBE": 0.17, "range": "0.02 eV, 11% of their mean size (0.02 eV without RPBE)", "signs": "agree"}, "mean_of_all_copies_eV": {"rev-vdW-DF2": 0.09, "r²SCAN+rVV10": 0.1, "optB88-vdW": 0.09, "RPBE": 0.08}, "in_rev-vdW-DF2": {"copies_by_their_bonds": {"Ir to 5 Ir": 6, "Ir to 3 Ir": 4}, "bonds_to_the_slab_Å": {"Ir–Ir": "2.58 to 2.75"}, "to_the_nearest_other_copy_Å": "2.62 to 2.74", "contacts_of_bonding_length_between_copies": {"Ir–Ir": 17}, "mean_bader_charge_e": -0.05, "work_function_eV": 5.44, "largest_move_of_a_slab_atom_Å": 0.23, "the_last_copy_is_bonded": "Ir to 5 Ir", "the_last_copy's_wavenumbers_cm-1": "126 131 140", "structure_Å": "Ir 7.66 5.11 1.57; Ir 1.05 7.74 0.83; Ir -1.10 9.43 0.80; Ir 3.16 6.00 0.85; Ir 5.58 6.80 1.57; Ir 7.36 2.57 0.85; Ir 9.49 0.85 0.83; Ir 9.74 3.41 1.56; Ir 3.51 8.50 1.56; Ir 5.27 4.29 0.85"}}, {"copies": 12, "per_nm²": 11.0, "each_further_copy_eV": {"rev-vdW-DF2": -0.23, "r²SCAN+rVV10": -0.23, "optB88-vdW": -0.21, "RPBE": -0.2, "range": "0.03 eV, 14% of their mean size (0.02 eV without RPBE)", "signs": "agree"}, "mean_of_all_copies_eV": {"rev-vdW-DF2": 0.04, "r²SCAN+rVV10": 0.04, "optB88-vdW": 0.04, "RPBE": 0.04}, "in_rev-vdW-DF2": {"copies_by_their_bonds": {"Ir to 5 Ir": 6, "Ir to 3 Ir": 6}, "bonds_to_the_slab_Å": {"Ir–Ir": "2.63 to 2.73"}, "to_the_nearest_other_copy_Å": "2.64", "contacts_of_bonding_length_between_copies": {"Ir–Ir": 24}, "mean_bader_charge_e": -0.05, "work_function_eV": 5.53, "largest_move_of_a_slab_atom_Å": 0.23, "the_last_copy_is_bonded": "Ir to 3 Ir", "the_last_copy's_wavenumbers_cm-1": "110 120 142", "structure_Å": "Ir 5.27 4.30 0.86; Ir 3.16 6.03 0.86; Ir 1.05 7.75 0.86; Ir -1.07 9.48 0.86; Ir 9.50 0.85 0.86; Ir 7.39 2.58 0.86; Ir 5.57 6.83 1.58; Ir 3.46 8.55 1.58; Ir 1.35 10.28 1.58; Ir 1.35 1.65 1.58; Ir 9.80 3.38 1.58; Ir 7.69 5.10 1.58"}}, {"copies": 14, "per_nm²": 12.8, "each_further_copy_eV": {"rev-vdW-DF2": 0.34, "r²SCAN+rVV10": 0.36, "optB88-vdW": 0.31, "RPBE": 0.31, "range": "0.05 eV, 15% of their mean size (0.05 eV without RPBE)", "signs": "agree"}, "mean_of_all_copies_eV": {"rev-vdW-DF2": 0.08, "r²SCAN+rVV10": 0.09, "optB88-vdW": 0.08, "RPBE": 0.07}, "in_rev-vdW-DF2": {"copies_by_their_bonds": {"Ir to 5 Ir": 6, "Ir to 3 Ir": 6, "Ir to 2 Ir": 2}, "bonds_to_the_slab_Å": {"Ir–Ir": "2.59 to 2.81"}, "to_the_nearest_other_copy_Å": "2.62 to 2.66", "contacts_of_bonding_length_between_copies": {"Ir–Ir": 31}, "mean_bader_charge_e": -0.04, "work_function_eV": 5.46, "largest_move_of_a_slab_atom_Å": 0.24, "the_last_copy_is_bonded": "Ir to 2 Ir", "the_last_copy's_wavenumbers_cm-1": "103 118 145", "structure_Å": "Ir 5.25 4.31 0.99; Ir 3.15 6.07 0.89; Ir 1.06 7.77 0.87; Ir -1.06 9.50 0.87; Ir 9.54 0.85 0.89; Ir 7.40 2.55 0.99; Ir 5.58 6.84 1.58; Ir 3.51 8.63 1.62; Ir 1.37 10.30 1.63; Ir 1.41 1.71 1.62; Ir 9.81 3.38 1.58; Ir 7.68 5.10 1.58; Ir 3.83 2.44 2.34; Ir 5.86 0.79 2.34"}}, {"copies": 16, "per_nm²": 14.6, "each_further_copy_eV": {"rev-vdW-DF2": -0.05, "r²SCAN+rVV10": -0.05, "optB88-vdW": -0.06, "RPBE": -0.06, "range": "0.01 eV, of values near zero (0.01 eV without RPBE)", "signs": "agree"}, "mean_of_all_copies_eV": {"rev-vdW-DF2": 0.06, "r²SCAN+rVV10": 0.07, "optB88-vdW": 0.06, "RPBE": 0.06}, "in_rev-vdW-DF2": {"copies_by_their_bonds": {"Ir to 5 Ir": 6, "Ir to 3 Ir": 6, "Ir to 2 Ir": 4}, "bonds_to_the_slab_Å": {"Ir–Ir": "2.58 to 2.78"}, "to_the_nearest_other_copy_Å": "2.61 to 2.68", "contacts_of_bonding_length_between_copies": {"Ir–Ir": 39}, "mean_bader_charge_e": -0.04, "work_function_eV": 5.45, "largest_move_of_a_slab_atom_Å": 0.24, "the_last_copy_is_bonded": "Ir to 2 Ir", "the_last_copy's_wavenumbers_cm-1": "96 118 147", "structure_Å": "Ir 5.26 4.32 0.98; Ir 3.17 6.06 0.90; Ir 1.08 7.77 0.90; Ir -1.04 9.47 0.98; Ir 9.53 0.86 1.00; Ir 7.40 2.61 1.00; Ir 5.61 6.90 1.64; Ir 3.51 8.61 1.64; Ir 1.41 10.32 1.64; Ir 1.41 1.71 1.62; Ir 9.82 3.40 1.59; Ir 7.74 5.17 1.62; Ir 3.86 2.46 2.35; Ir 5.94 0.76 2.37; Ir 5.90 9.42 2.37; Ir 7.98 7.73 2.35"}}, {"copies": 18, "per_nm²": 16.4, "each_further_copy_eV": {"rev-vdW-DF2": -0.25, "r²SCAN+rVV10": -0.26, "optB88-vdW": -0.23, "RPBE": -0.22, "range": "0.04 eV, 17% of their mean size (0.03 eV without RPBE)", "signs": "agree"}, "mean_of_all_copies_eV": {"rev-vdW-DF2": 0.03, "r²SCAN+rVV10": 0.03, "optB88-vdW": 0.03, "RPBE": 0.03}, "in_rev-vdW-DF2": {"copies_by_their_bonds": {"Ir to 5 Ir": 6, "Ir to 3 Ir": 6, "Ir to 2 Ir": 6}, "bonds_to_the_slab_Å": {"Ir–Ir": "2.63 to 2.77"}, "to_the_nearest_other_copy_Å": "2.64 to 2.68", "contacts_of_bonding_length_between_copies": {"Ir–Ir": 48}, "mean_bader_charge_e": -0.04, "work_function_eV": 5.54, "largest_move_of_a_slab_atom_Å": 0.17, "the_last_copy_is_bonded": "Ir to 2 Ir", "the_last_copy's_wavenumbers_cm-1": "111 120 143", "structure_Å": "Ir 1.06 7.77 1.00; Ir 3.17 6.04 1.00; Ir 5.63 6.89 1.65; Ir 1.40 10.34 1.65; Ir 3.81 2.51 2.37; Ir 8.04 7.69 2.37; Ir -1.06 9.49 1.00; Ir 5.28 4.32 1.00; Ir 9.51 0.86 1.00; Ir 7.40 2.59 1.00; Ir -0.42 5.96 2.37; Ir 1.70 4.24 2.37; Ir 7.74 5.17 1.65; Ir 1.40 1.72 1.65; Ir 9.85 3.44 1.65; Ir 3.51 8.62 1.65; Ir 5.92 0.78 2.37; Ir 5.92 9.41 2.37"}}, {"copies": 19, "per_nm²": 17.4, "each_further_copy_eV": {"rev-vdW-DF2": 5.32, "r²SCAN+rVV10": 5.16, "optB88-vdW": 4.92, "RPBE": 5.25, "range": "0.40 eV, 8% of their mean size (0.40 eV without RPBE)", "signs": "agree"}, "mean_of_all_copies_eV": {"rev-vdW-DF2": 0.31, "r²SCAN+rVV10": 0.3, "optB88-vdW": 0.29, "RPBE": 0.3}, "in_rev-vdW-DF2": {"copies_by_their_bonds": {"Ir to 2 Ir": 7, "Ir to 1 Ir": 7, "Ir to 3 Ir": 3, "Ir to 5 Ir": 2}, "bonds_to_the_slab_Å": {"Ir–Ir": "2.47 to 3.03"}, "to_the_nearest_other_copy_Å": "2.47 to 2.64", "contacts_of_bonding_length_between_copies": {"Ir–Ir": 52}, "mean_bader_charge_e": -0.04, "work_function_eV": 5.54, "largest_move_of_a_slab_atom_Å": 0.26, "the_last_copy_is_bonded": "Ir to 2 Ir", "the_last_copy's_wavenumbers_cm-1": "105 139 164", "structure_Å": "Ir 1.22 7.84 0.95; Ir 4.65 3.92 1.71; Ir 2.64 10.05 1.85; Ir 3.22 6.08 0.94; Ir 8.26 5.89 2.50; Ir 10.27 -0.28 1.89; Ir 5.73 10.35 2.71; Ir 6.88 8.09 2.78; Ir 5.79 6.12 1.74; Ir 7.20 3.98 1.21; Ir 3.34 1.93 2.42; Ir -0.73 4.09 1.80; Ir 4.43 8.26 1.89; Ir 8.79 1.82 1.18; Ir 1.93 4.29 2.37; Ir 0.13 10.23 1.58; Ir -0.99 8.02 2.24; Ir 0.77 2.03 1.94; Ir 6.31 1.87 2.16"}}, {"copies": 20, "per_nm²": 18.3, "each_further_copy_eV": {"rev-vdW-DF2": -0.25, "r²SCAN+rVV10": -0.28, "optB88-vdW": -0.26, "RPBE": -0.29, "range": "0.04 eV, 15% of their mean size (0.03 eV without RPBE)", "signs": "agree"}, "mean_of_all_copies_eV": {"rev-vdW-DF2": 0.28, "r²SCAN+rVV10": 0.27, "optB88-vdW": 0.26, "RPBE": 0.27}, "in_rev-vdW-DF2": {"copies_by_their_bonds": {"Ir to 1 Ir": 9, "Ir to 3 Ir": 4, "Ir to 2 Ir": 4, "Ir to 5 Ir": 3}, "bonds_to_the_slab_Å": {"Ir–Ir": "2.52 to 3.07"}, "to_the_nearest_other_copy_Å": "2.46 to 2.63", "contacts_of_bonding_length_between_copies": {"Ir–Ir": 56}, "mean_bader_charge_e": -0.03, "work_function_eV": 5.57, "largest_move_of_a_slab_atom_Å": 0.26, "the_last_copy_is_bonded": "Ir to 1 Ir", "the_last_copy's_wavenumbers_cm-1": "106 152 181", "structure_Å": "Ir 3.74 1.42 2.63; Ir 2.86 9.59 1.92; Ir 1.26 1.81 1.67; Ir 8.45 9.99 2.48; Ir 1.32 7.63 0.96; Ir 0.52 5.70 2.61; Ir 2.25 3.92 2.54; Ir 7.11 7.79 2.78; Ir 6.29 1.54 2.32; Ir 9.28 1.22 0.95; Ir 4.70 3.66 1.89; Ir 4.74 7.93 1.83; Ir 8.47 5.53 2.32; Ir 5.88 10.11 2.63; Ir 3.30 5.91 0.93; Ir -0.65 3.58 1.63; Ir 6.01 5.74 1.73; Ir 7.37 3.46 1.23; Ir 0.34 9.90 1.63; Ir -0.88 7.84 2.36"}}], "denser_layers": "With 21 copies PET-MAD's relaxations left no such layer: a copy rose out of contact with the slab (32 starts). DFT didn't try that count. So the last row is where the search ended, and a real layer may saturate before or after it.", "unevenness": "In rev-vdW-DF2 these counts lie above patches of a thinner and a denser layer: 4 (0.54 eV a cell), 10 (0.61 eV a cell), 14 (0.71 eV a cell), 16 (0.55 eV a cell), 19 (2.78 eV a cell). Either the copies gather into islands, or the cell or the search missed a lower arrangement.", "lower_structures": ["In rev-vdW-DF2, with 19 in the cell, a start in which a copy rose out of contact with the slab ended 3.67 eV a cell lower, so that layer is at best metastable."], "whether_the_methods_agree_on_further_copies": {"margin_eV": 0.05, "on_each_member's_sign": {"agree": 8, "disagree": 0, "too_close_to_tell": 2}, "on_each_pair's_order": {"agree": 39, "disagree": 0, "too_close_to_tell": 6}}, "run_times": ["a search for a fragment's layers with the learned potential PET-MAD (96 atoms): 2,866 s on 16 vCPUs (AMD EPYC).", "anneals by molecular dynamics, and relaxations with a learned potential, and not DFT, 10 runs (73 to 92 atoms): 95 to 130 s each on one shared H100.", "relaxations with a learned potential, and not DFT, 10 runs (73 to 92 atoms): 1 to 3 s each on one shared H100.", "rev-vdW-DF2 relaxation of a slab in our DFT code, 27 runs (72 to 92 atoms): 37 to 713 s each on 16 vCPUs (AMD EPYC, Intel Xeon).", "rev-vdW-DF2 single point on a slab in our DFT code, with a search for lower electronic states, 12 runs (72 to 92 atoms): 23 to 701 s each on 16 vCPUs (AMD EPYC, Intel Xeon).", "r²SCAN+rVV10 single point on a slab in our DFT code, with a search for lower electronic states, 11 runs (72 to 92 atoms): 120 to 382 s each on 16 vCPUs (AMD EPYC, Intel Xeon).", "optB88-vdW single point on a slab in our DFT code, with a search for lower electronic states, 11 runs (72 to 92 atoms): 48 to 111 s each on 16 vCPUs (AMD EPYC).", "RPBE single point on a slab in our DFT code, with a search for lower electronic states, 11 runs (72 to 92 atoms): 37 to 91 s each on 16 vCPUs (AMD EPYC, Intel Xeon).", "rev-vdW-DF2 force constants of an adsorbate by finite differences in our DFT code, 10 runs (73 to 92 atoms): 159 to 286 s each on 16 vCPUs (AMD EPYC, Intel Xeon)."]}